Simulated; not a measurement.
{"formula": "Na3LiNp2O6", "space_group": "C2/m", "property": "magnetic ordering temperature, exchange couplings and magnons", "method": {"name": "r²SCAN+U (U = 1 eV on Np) fit to collinear orders' energies, with a classical Monte Carlo", "program": "The DFT code and UppASD 6.0.2", "known_error": "Our tests had too few crystals with such spins to give its error."}, "notes": ["These values belong to the calculated collinear order, which may well not be the real one, and another order would have others.", "The couplings are from the energies of collinear orders, with the relaxed crystal held. 16 runs were made, in cells of up to 24 atoms. The k-meshes have 30 to 64 points.", "The Curie–Weiss temperature is much rougher than an ordering temperature, and can have the wrong sign where couplings compete.", "With the same couplings, quantum spins S would have mean-field and Curie–Weiss temperatures (S + 1)/S times as large as these classical ones.", "With a U the couplings and magnons may still be too strong. Classical spins order too low, which can hide that in the temperature.", "The remaining notes are on the crystal's structure and ground state.", "The ground state's moments on neptunium are the spins alone, without the orbital moments that spin–orbit coupling brings. The real moments on neptunium, and their order, may be quite different, or they may vanish.", "With spin–orbit coupling a gap in r²SCAN+U is usually too narrow, so it needn't be nearer the real one than the gap without.", "r²SCAN+U can choose the wrong magnetic order, or give one to a crystal that really has none."], "caution": "The crystal's structure or ground state is in some doubt; see the notes after the results.", "values": {"curie_temperature_K": null}, "structure": {"cell": {"a": 5.899, "b": 10.204, "c": 5.812, "beta": 109.6}, "sites": [["Na", "2a", 0, 0, 0], ["Na", "4g", 0, 0.346, 0], ["Li", "2d", 0, 0.5, 0.5], ["Np", "4h", 0, 0.1672, 0.5], ["O", "4i", 0.2222, 0, 0.7197], ["O", "8j", 0.2484, 0.3244, 0.7181]], "relaxed_in": "r²SCAN+U (U = 1 eV on Np)", "starting_structure": "a calculated one from the Alexandria database"}, "ground_state": {"method": "r²SCAN+U", "program": "dft", "energy_above_hull_meV_per_atom": 38, "magnetic_order": "ferromagnetic", "kind_of_order_is_decided_in_this_method": false}, "notes_on_the_results": {"notes": ["Because of the f moments of Np, none of the figures below is given as a value.", "They are fitted to E = −Σ J e·e over pairs of unit vectors, so a positive J favours parallel spins. There are 7 couplings, out to 6.7 Å, which take in those of longer bonds. Of the couplings, 1 is too small to tell from none, and taken as none. The fit has no separate term for one bond within that reach, at 6.75 Å, so its coupling is either missing or taken in by others. The fit misses the energies by 0.02 meV per spin, where those energies span 4.5 meV per spin. The spins are Np 3.0 μB, by the orders' net moments. Spin–orbit coupling is left out, and the functional describes the f moments of Np badly, so what follows may be far from the truth.", "The chief couplings in meV, each with the first atom's number of such neighbours: Np–Np +1.58 (2 at 3.40 Å), +1.32 (1 at 3.40 Å), +0.02 (4 at 5.81 Å), +0.10 (2 at 5.89 Å), +0.09 (4 at 5.89 Å).", "All of one atom's couplings add up to: Np +5.13 meV.", "In the model this order is stable against every small turn, so no spiral, canting or other order lies lower.", "In a classical Monte Carlo (UppASD) it orders at 10 K, against 20 K in mean field. The Curie–Weiss temperature is +20 K for these classical spins.", "Magnons, by UppASD's linear spin-wave theory without anisotropy: their band is 6.0 meV wide, and the stiffness D of ħω = Dq² is 4.9 meV Å², the geometric mean of three principal values that run from 0.81 to 13. That is an exchange stiffness A of 0.07 pJ/m.", "The remaining notes are on the crystal's structure and ground state.", "The magnetic order is undecided, since the lowest states are too close to rank with confidence."]}, "run_times": {"this_property": ["r²SCAN+U single point, 11 runs (spin-polarised): from 66 s (12 atoms, 4×4×4 k-mesh) to 2.9 min (24 atoms, 32 k-points) on 4 vCPUs (Intel Xeon), summing to 20 min.", "r²SCAN+U single point, 5 runs (24 atoms, 32 k-points, spin-polarised): 38 to 73 s each on 16 vCPUs (Intel Xeon), summing to 3.9 min.", "UppASD, classical Heisenberg Monte Carlo temperature scan with the model's ground state and spin waves (2 spins and 13 couplings per cell, supercells of some thousands of spins): 24 s on 16 vCPUs (AMD EPYC).", "Together these used 2.5 vCPU-hours."]}}